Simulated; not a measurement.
{"formula": "Sr4AlNbO8", "space_group": "P2_1/c", "property": "point defect", "of": {"defect": "Ti on Nb's site"}, "method": {"name": "HSE06 supercell at one k-point, with the atoms held where r²SCAN left them after a search in PBEsol, and corrected for its size", "program": "VASP 6.6.1, with our DFT code for the band gap and the permittivities, and pydefect 0.10.1 for the correction"}, "notes": ["Charges from +1 to −1 were calculated, in a supercell of 112 atoms whose images lie 9.2 Å apart. There, at one mean-value k-point, away from Γ, VASP relaxed ten defect structures with PBEsol, and then, with r²SCAN, the best at each charge that the defect held. A relaxation stops, often at its first step in the second functional, once it is predicted to gain under 4 meV more in the first or 8 meV in the second, and that gain is counted. One that runs out of steps may have up to 50 meV left. The size correction (after Kumagai and Oba) uses a static permittivity of 16 to 43 by axis.", "Where Ti has a partly filled d or f shell, its levels are less sure, since its structures and spins come from semilocal functionals, and a hybrid too can misplace such a shell.", "This Ti has no valence electron left to give once the defect's charge is −1, so at +1 the further holes are on the host's atoms. Only the nearest neighbours are listed, so longer bonds may be left out.", "In such a compound of Nb, HSE06's gap may be too wide as well as too narrow, and the levels' depths err with it.", "The remaining notes are on the crystal's structure and ground state.", "In a wide-gap oxide of Ti, V, Nb, Ta, Mo or W, the gap in r²SCAN is typically 0 to 15% below the measured edge of absorption, by our tests."], "values": {"host_band_gap_eV": 4.61, "stable_charges": [1, -1], "transition_levels": [{"charges": "+1/-1", "above_valence_band_eV": 1.2, "below_conduction_band_eV": 3.4}]}, "structure": {"cell": {"a": 7.175, "b": 5.821, "c": 19.715, "beta": 97.55}, "sites": [["Sr", "4e", 0.0019, 0.2499, 0.3651], ["Sr", "4e", 0.2115, 0.2205, 0.5463], ["Sr", "4e", 0.3611, 0.7162, 0.7906], ["Sr", "4e", 0.4738, 0.7516, 0.0966], ["Al", "4e", 0.2321, 0.7163, 0.4428], ["Nb", "4e", 0.1609, 0.2406, 0.7111], ["O", "4e", 0.0026, 0.5108, 0.7442], ["O", "4e", 0.049, 0.7099, 0.8747], ["O", "4e", 0.1604, 0.699, 0.0219], ["O", "4e", 0.2526, 0.0844, 0.9431], ["O", "4e", 0.2885, 0.0333, 0.1617], ["O", "4e", 0.2964, 0.5097, 0.1786], ["O", "4e", 0.3212, 0.2239, 0.2948], ["O", "4e", 0.439, 0.6589, 0.9216]], "relaxed_in": "r²SCAN", "starting_structure": "a calculated one from the Materials Project"}, "ground_state": {"method": "r²SCAN", "program": "our DFT code", "energy_above_hull_meV_per_atom": 5, "magnetic_order": "none"}, "notes_on_the_results": {"notes": ["VASP then ran HSE06 on three of the defect's structures and on the perfect cell, with the atoms held. Those are the states that were stable in r²SCAN or might become so, with any other spin that lay lowest in PBEsol but that neither of the two could hold, and the hybrid hasn't tested any other charge. The valence-band top is the perfect cell's highest level, moved by r²SCAN's step from its k-point to the true top, and the gap of 4.6 eV is HSE06's by our DFT code.", "As the Fermi level rises through the gap, the defect's charge goes from +1 to −1. (+1/−1) lies 1.20 eV above the valence-band top and 3.40 eV below the conduction-band bottom. It takes more than one electron at once (negative U), and there the charge 0 lies 0.41 eV higher.", "Counting from the valence-band top, the study from r²SCAN's energies, in the same gap, has (+1/−1) at 1.10 eV.", "At a charge of −1, it has 6 O at 1.86 to 2.14 Å, where Nb had 6 O at 1.89 to 2.12 Å. At a charge of +1, it has 6 O at 1.84 to 2.11 Å, where Nb had 6 O at 1.89 to 2.12 Å, and lies 0.3 Å off the site, and one O atom has moved 1.0 Å off its site, and two O have formed a bond of 1.52 Å."], "on_the_method": {"known_error": "Only two deep acceptors' levels were checked, which were 0.06 and 0.13 eV deeper than measured."}}, "run_times": {"this_property": ["Our DFT code, r²SCAN single point (56 atoms, 12 k-points): 9 s on 16 vCPUs (AMD EPYC).", "Our DFT code, HSE06 single point with band energies (56 atoms, 8 k-points, bands at 1 k-point): 3.5 min on 32 vCPUs (Intel Xeon).", "Our DFT code, r²SCAN single point with band energies (56 atoms, 24 k-points, bands at 4 k-points): 17 s on 16 vCPUs (AMD EPYC).", "Our DFT code, r²SCAN DFPT Γ-point phonons, permittivity and Born charges with their ground state (56 atoms, 12 k-points, further k-points of its own for the field's response): 4.1 min on 16 vCPUs (AMD EPYC).", "pydefect, finite-size charge corrections, 11 runs: 2 to 4 s each on 4 vCPUs, summing to 30 s.", "Its runs, timed or not, include those on the perfect crystal, and the semilocal search for the defect's structures."]}}